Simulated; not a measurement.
{"material": "amorphous SiO₂/largely crystalline HfO₂ with an oxide layer of 50% Tb and 50% Tm", "family": "dipole layers between amorphous silica and largely crystalline hafnia", "design": {"dopant": "Tb", "codopant": "Tm", "share": 50}, "added_cations_1e14_per_cm2": {"Tb": 3.63, "Tm": 3.63}, "method": "Learned potentials made this structure. NEP89 quenched the two films, and PET-MAD relaxed them, and then, with every mass set to 25 u, melted the middle of the stack at 5000 K, held it at 3200 K for 4.5 ps, cooled it to 1400 K in 9 ps and then to 100 K, and relaxed it. r²SCAN in our DFT code at 500 eV (PAW, Γ point, dipole correction) then relaxed it for up to 12 steps, towards 0.12 eV/Å. Atoms tagged 0 stayed where the potentials put them, and those tagged 2 moved as one body. The undoped stacks' and crystalline oxides' values were calculated beforehand in our DFT code, with the same PAW files. A threshold shift is the vacuum step of a blank, which is the same stack with a layer of HfO₂, less this stack's. The learned potential is poor for open 4f shells, so it melted Y in place of Tb, and only the DFT relaxation tells the two apart. There Tb is trivalent, with its 4f electrons held in the core, so their levels are left out of the gap. The learned potential is poor for open 4f shells, so it melted Lu in place of Tm, and only the DFT relaxation tells the two apart. There Tm is trivalent, with its 4f electrons held in the core, so their levels are left out of the gap.", "check_against_measurements": "This method missed its check: for six elements, differences between mean shifts were 0.32 V off, where 0.25 was allowed and predicting no change gives 0.44. That supports a large change's direction, and not its size. The other quantities are unchecked. No measured shift was compared for Tb. No measured shift was compared for Tm.", "limits": "There is no silicon channel, gate metal or fixed charge, and the layer was put at the interface by hand. The potentials have no explicit long-range electrostatics. PET-MAD's energies favour large dipoles more than r²SCAN's do, so it probably exaggerates differences between layers. The slab's free faces can set its gap. The melt's height is fixed by an assumed volume for each oxide, which the added thickness mostly repeats.", "note": "This is one small glass. Its step scatters from glass to glass by 0.6 to 1.2 V, depending on the layer, so only the mean of many is a prediction. A state's shares are as our DFT code divides it among the atoms, and another division would give other shares.", "caution": "Some of these results are doubtful; see the notes after them.", "zero_of_the_shifts": "The blank only adds HfO₂ to HfO₂, which should shift nothing, yet its vacuum step lies 0.26 ± 0.05 V from that of the stack with no layer, for an unknown cause. So the zero of these shifts is unsure by about that much, and those from the blank were mostly more negative than the measured ones.", "threshold_shift_of_all_cells_V": {"mean": -0.295, "standard_error": 0.077, "cells": 128, "mean_from_the_stack_with_no_layer": -0.03}, "r2SCAN": {"vacuum_step_hafnia_less_silica_eV": -2.045, "slab_gap_eV": 4.013, "highest_filled_state_shares": {"O": 0.96, "Si": 0.01, "Hf": 0.01, "Tm": 0.0, "Tb": 0.02}, "lowest_empty_state_shares": {"O": 0.4, "Si": 0.0, "Hf": 0.59, "Tm": 0.0, "Tb": 0.0}, "threshold_shift_V": 0.22, "largest_force_left_eV_per_angstrom": 0.078, "dopants": {"Tb": {"effective_coordination_number": 5.44, "oxygen_bond_angstrom": 2.313, "share_of_its_oxygens_on_Si": 0.61, "share_of_its_oxygens_on_Hf": 0.43}, "Tm": {"effective_coordination_number": 5.16, "oxygen_bond_angstrom": 2.221, "share_of_its_oxygens_on_Si": 0.71, "share_of_its_oxygens_on_Hf": 0.43}}, "Si_O_Si_bridges": 37, "oxygens_on_one_Si": 22, "O_O_bonds": 0}, "structure_from_the_learned_potentials": {"cell_angstrom": [10.5, 10.5, 29.0], "elements": "O Si O O O O O O Si Si O O O Si O O O Si O O Si O O O Si Si O Si Si Si Si O O O O O O Si Si O Si O Si O O O O O Si Si O O O Si O O O Si O O Si O Si O O Si Si O O O O O Hf O O O Hf O O O O O O O O O Hf O Hf O O O O O O O Hf O O O O O Hf O Hf O O O Hf O Hf Hf Hf O O O Hf O Hf Hf O O O Hf Hf O Hf O Hf O O Hf O O O Hf O Hf Hf Hf O Hf O O O Tm O Tb O O O O O O O O Tb O O Tm Tb Tm Tm Tb", "tags": "11000011000111110101000110110001100010001001010111000100100101010110100021211122221122221212212211122111121222221212111121122122212211111212211111111111111111111111", "positions_angstrom": [[9.702, 5.477, 12.205], [0.856, 1.043, 9.343], [7.84, 9.416, 5.697], [8.157, 5.403, 7.486], [1.144, 0.239, 5.943], [3.814, 4.537, 5.684], [5.764, 1.6, 15.42], [6.605, 0.927, 9.793], [5.002, 1.686, 6.219], [2.759, 5.348, 6.647], [5.724, 2.92, 5.473], [5.974, 9.227, 15.813], [7.604, 8.891, 9.95], [5.558, 9.042, 12.403], [9.111, 2.941, 14.872], [7.139, 4.897, 11.604], [7.448, 3.324, 8.994], [0.488, 6.423, 12.742], [1.737, 1.59, 8.066], [5.332, 9.434, 10.821], [8.158, 5.497, 5.858], [0.932, 2.723, 5.745], [3.029, 6.828, 6.065], [9.128, 4.992, 9.912], [6.311, 0.136, 14.956], [9.995, 9.21, 8.749], [10.108, 8.51, 10.234], [8.702, 4.447, 11.409], [6.322, 9.556, 6.263], [4.019, 7.942, 6.681], [8.679, 4.283, 8.536], [5.363, 5.795, 10.001], [1.37, 5.452, 13.745], [1.177, 5.092, 6.545], [6.14, 9.698, 7.881], [0.122, 8.522, 5.7], [8.904, 2.922, 11.782], [4.744, 5.787, 8.543], [5.435, 4.437, 5.928], [9.903, 0.354, 8.798], [5.54, 4.643, 11.149], [5.652, 0.36, 5.602], [0.051, 3.935, 6.323], [1.678, 0.038, 10.279], [9.838, 3.474, 7.718], [5.344, 3.21, 10.346], [8.956, 8.503, 7.736], [9.881, 0.444, 12.25], [1.705, 9.277, 15.025], [6.16, 2.343, 9.174], [4.578, 7.365, 8.117], [5.369, 8.294, 5.849], [9.338, 4.465, 5.369], [8.39, 4.308, 15.346], [8.583, 6.984, 5.458], [2.973, 9.179, 6.59], [0.395, 2.248, 10.366], [1.333, 9.26, 6.547], [5.412, 1.902, 7.764], [0.63, 2.468, 13.131], [9.041, 8.372, 6.115], [7.141, 4.97, 14.541], [1.845, 1.586, 6.446], [1.757, 7.062, 11.933], [5.596, 4.886, 7.49], [10.268, 1.974, 11.846], [6.388, 9.824, 9.55], [3.397, 1.702, 6.036], [6.829, 8.012, 12.755], [3.217, 5.222, 8.229], [0.969, 8.95, 8.104], [6.674, 5.241, 5.229], [6.498, 7.75, 23.345], [1.178, 9.653, 19.102], [10.455, 6.011, 23.718], [9.631, 4.252, 18.169], [10.287, 0.646, 19.591], [1.523, 6.012, 19.867], [2.397, 9.508, 23.765], [5.202, 9.499, 23.714], [2.715, 4.252, 21.941], [10.496, 4.263, 21.755], [4.552, 4.578, 17.818], [4.486, 5.026, 12.314], [2.397, 6.002, 23.759], [7.971, 0.753, 21.954], [6.497, 0.751, 23.341], [7.643, 9.504, 23.771], [0.436, 4.181, 19.621], [0.002, 0.754, 21.758], [9.576, 7.608, 17.939], [10.447, 2.515, 23.709], [2.721, 0.752, 21.95], [2.007, 7.682, 14.805], [5.252, 7.744, 21.756], [7.974, 7.757, 21.96], [2.838, 9.312, 18.027], [4.305, 5.974, 20.043], [3.001, 3.308, 15.745], [5.244, 4.249, 21.748], [2.391, 2.507, 23.76], [4.072, 2.582, 20.152], [4.973, 0.796, 19.564], [3.535, 0.822, 18.132], [3.344, 6.442, 13.39], [0.004, 7.768, 21.765], [4.531, 5.956, 14.944], [7.968, 4.258, 21.948], [3.835, 6.002, 22.232], [7.638, 2.504, 23.76], [9.086, 6.007, 22.244], [1.247, 4.256, 23.338], [2.972, 5.957, 18.404], [5.25, 0.746, 21.753], [9.377, 9.378, 20.151], [5.2, 5.995, 23.71], [5.396, 7.983, 19.653], [6.271, 2.21, 18.873], [0.194, 7.714, 19.6], [8.254, 5.933, 18.126], [5.196, 2.502, 23.707], [4.144, 7.727, 18.099], [7.555, 4.046, 16.791], [1.253, 7.757, 23.348], [1.248, 0.756, 23.343], [7.764, 7.097, 16.379], [3.837, 9.503, 22.237], [7.643, 6.0, 23.769], [9.081, 2.508, 22.235], [1.118, 2.201, 19.182], [10.453, 9.515, 23.729], [3.832, 2.503, 22.23], [9.253, 2.526, 20.129], [0.147, 9.3, 15.685], [3.922, 9.503, 20.083], [8.157, 2.756, 18.38], [8.902, 0.856, 18.115], [6.493, 4.252, 23.336], [2.268, 2.348, 17.354], [9.09, 9.508, 22.249], [2.722, 7.755, 21.953], [5.35, 4.098, 19.592], [0.786, 1.872, 16.21], [1.651, 7.433, 17.718], [1.54, 10.164, 13.715], [6.361, 7.114, 14.795], [9.427, 6.071, 20.03], [8.454, 7.582, 11.332], [6.214, 9.774, 18.936], [2.687, 9.858, 16.165], [1.853, 4.298, 18.017], [9.736, 5.267, 15.593], [7.241, 4.524, 19.294], [7.002, 7.236, 18.928], [4.311, 8.119, 12.958], [5.823, 10.327, 13.389], [7.718, 9.226, 17.308], [7.958, 0.052, 15.25], [10.074, 7.734, 13.079], [0.111, 7.205, 16.027], [5.179, 3.78, 15.662], [0.833, 3.631, 14.826], [0.995, 9.324, 11.78], [9.937, 0.75, 14.586]]}, "structure_after_r2SCAN": {"cell_angstrom": [10.5, 10.5, 29.0], "elements": "O Si O O O O O O Si Si O O O Si O O O Si O O Si O O O Si Si O Si Si Si Si O O O O O O Si Si O Si O Si O O O O O Si Si O O O Si O O O Si O O Si O Si O O Si Si O O O O O Hf O O O Hf O O O O O O O O O Hf O Hf O O O O O O O Hf O O O O O Hf O Hf O O O Hf O Hf Hf Hf O O O Hf O Hf Hf O O O Hf Hf O Hf O Hf O O Hf O O O Hf O Hf Hf Hf O Hf O O O Tm O Tb O O O O O O O O Tb O O Tm Tb Tm Tm Tb", "tags": "11000011000111110101000110110001100010001001010111000100100101010110100021211122221122221212212211122111121222221212111121122122212211111212211111111111111111111111", "positions_angstrom": [[9.706, 5.274, 12.223], [0.856, 1.043, 9.313], [7.84, 9.416, 5.697], [8.157, 5.403, 7.486], [1.144, 0.239, 5.943], [3.814, 4.537, 5.684], [5.766, 1.503, 15.166], [6.614, 0.921, 9.795], [5.002, 1.686, 6.219], [2.759, 5.348, 6.647], [5.724, 2.92, 5.473], [5.95, 9.14, 15.524], [7.64, 8.938, 9.933], [5.558, 8.968, 12.21], [9.055, 2.87, 14.711], [7.124, 4.864, 11.514], [7.448, 3.324, 8.994], [0.447, 6.285, 12.628], [1.737, 1.59, 8.066], [5.277, 9.354, 10.649], [8.158, 5.497, 5.858], [0.932, 2.723, 5.745], [3.029, 6.828, 6.065], [9.117, 5.02, 9.906], [6.299, 0.046, 14.701], [9.995, 9.21, 8.749], [10.115, 8.451, 10.193], [8.661, 4.36, 11.359], [6.322, 9.556, 6.263], [4.019, 7.942, 6.681], [8.679, 4.283, 8.536], [5.328, 5.789, 10.014], [1.284, 5.535, 13.852], [1.177, 5.092, 6.545], [6.14, 9.698, 7.881], [0.122, 8.522, 5.7], [8.825, 2.814, 11.638], [4.744, 5.787, 8.543], [5.435, 4.437, 5.928], [9.903, 0.354, 8.798], [5.523, 4.593, 11.111], [5.652, 0.36, 5.602], [0.051, 3.935, 6.323], [1.681, 0.022, 10.224], [9.838, 3.474, 7.718], [5.318, 3.181, 10.304], [8.956, 8.503, 7.736], [9.904, 0.401, 12.089], [1.773, 9.359, 14.753], [6.164, 2.326, 9.161], [4.578, 7.365, 8.117], [5.369, 8.294, 5.849], [9.338, 4.465, 5.369], [8.282, 4.254, 15.032], [8.583, 6.984, 5.458], [2.973, 9.179, 6.59], [0.419, 2.276, 10.294], [1.333, 9.26, 6.547], [5.412, 1.902, 7.764], [0.568, 2.501, 13.009], [9.041, 8.372, 6.115], [7.04, 4.874, 14.198], [1.845, 1.586, 6.446], [1.7, 6.812, 11.75], [5.596, 4.886, 7.49], [10.245, 1.948, 11.733], [6.4, 9.831, 9.505], [3.397, 1.702, 6.036], [6.83, 7.959, 12.565], [3.217, 5.222, 8.229], [0.969, 8.95, 8.104], [6.674, 5.241, 5.229], [6.638, 7.563, 22.851], [1.32, 9.49, 18.675], [10.594, 5.825, 23.225], [9.724, 4.038, 17.661], [10.419, 0.491, 19.101], [1.669, 5.851, 19.373], [2.536, 9.321, 23.272], [5.341, 9.312, 23.221], [2.855, 4.066, 21.448], [10.635, 4.077, 21.261], [4.593, 4.33, 17.378], [4.492, 4.912, 12.305], [2.537, 5.815, 23.266], [8.111, 0.567, 21.46], [6.637, 0.564, 22.848], [7.783, 9.317, 23.278], [0.534, 4.05, 19.122], [0.142, 0.568, 21.264], [9.683, 7.426, 17.434], [10.587, 2.328, 23.215], [2.861, 0.566, 21.457], [2.136, 7.806, 14.432], [5.392, 7.558, 21.263], [8.113, 7.571, 21.467], [2.996, 9.145, 17.642], [4.427, 5.785, 19.552], [2.994, 3.139, 15.331], [5.384, 4.063, 21.255], [2.531, 2.32, 23.267], [4.207, 2.402, 19.688], [5.14, 0.624, 19.114], [3.687, 0.654, 17.759], [3.295, 6.406, 13.248], [0.143, 7.582, 21.272], [4.377, 5.926, 14.84], [8.107, 4.072, 21.455], [3.975, 5.815, 21.738], [7.778, 2.317, 23.266], [9.225, 5.821, 21.751], [1.387, 4.069, 22.845], [3.097, 5.778, 17.901], [5.39, 0.559, 21.26], [9.501, 9.21, 19.642], [5.34, 5.808, 23.217], [5.531, 7.77, 19.178], [6.403, 2.033, 18.425], [0.319, 7.549, 19.082], [8.343, 5.76, 17.665], [5.336, 2.316, 23.214], [4.292, 7.532, 17.612], [7.466, 3.975, 16.455], [1.393, 7.571, 22.855], [1.388, 0.57, 22.849], [7.589, 6.976, 16.111], [3.976, 9.316, 21.743], [7.783, 5.814, 23.276], [9.221, 2.321, 21.741], [1.268, 2.062, 18.784], [10.593, 9.329, 23.236], [3.971, 2.317, 21.737], [9.351, 2.329, 19.639], [0.234, 9.251, 15.412], [4.048, 9.305, 19.606], [8.266, 2.581, 17.89], [9.04, 0.689, 17.622], [6.633, 4.065, 22.843], [2.409, 2.146, 16.966], [9.229, 9.321, 21.755], [2.862, 7.568, 21.46], [5.486, 3.912, 19.124], [0.814, 1.728, 15.959], [1.781, 7.315, 17.27], [1.581, 10.265, 13.473], [6.217, 7.067, 14.574], [9.603, 5.858, 19.53], [8.416, 7.442, 11.158], [6.352, 9.578, 18.526], [2.768, 9.935, 15.861], [1.893, 4.155, 17.484], [9.55, 5.272, 15.352], [7.375, 4.343, 18.889], [7.204, 7.055, 18.659], [4.346, 8.007, 12.773], [5.799, 10.281, 13.138], [7.855, 9.078, 16.957], [7.94, -0.055, 14.967], [10.076, 7.609, 13.0], [0.262, 7.11, 15.529], [5.151, 3.661, 15.23], [0.757, 3.582, 14.768], [1.018, 9.249, 11.666], [9.923, 0.693, 14.401]]}, "notes_on_the_results": {"known_limit": "Where our DFT code holds a lanthanide's 4f shell in the core, it uses pslibrary's PAW files with an added f projector. That projector was set by agreement with VASP, so a repeat in VASP isn't wholly independent. "}, "run_times": ["melt and quench of 2 cells with the learned potential PET-MAD, 64 runs (164 atoms): 1,967 to 5,433 s each on 4 vCPUs (AMD EPYC, Intel Xeon).", "r²SCAN relaxation in our DFT code, 128 runs (164 atoms): 155 to 978 s each on 16 vCPUs (AMD EPYC, Intel Xeon).", "HSE06 single point in our DFT code, 4 runs (164 atoms): 608 to 1,750 s each on 16 vCPUs (AMD EPYC, Intel Xeon)."]}